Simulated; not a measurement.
{"formula": "Sr3SiO5", "space_group": "P4/ncc", "property": "core-level binding energy in X-ray photoemission", "of": {"line": "O 1s"}, "method": {"name": "HSE06 without the valence electrons' spin–orbit coupling, with a core electron taken out of one atom in a supercell of 72 atoms, and the valence electrons relaxed (ΔSCF)", "program": "dft", "known_error": "In our tests without moments, this calculation in HSE06 missed 25 measured lines of B to Ti by 0.45 eV on average, mostly on the low side."}, "notes": ["The hole leaves the supercell charged. The DFT code adds 0.63 eV for its periodic images, with the electrons' permittivity of 3.2 that it gives in r²SCAN.", "Counted from the valence band's top, an energy tells as much of that top as of the atom's charge, and a spectrum that is counted from the Fermi level would lie higher.", "The sites of O are numbered as the structure lists them, and a value without a site is the mean over its atoms.", "The energies are the calculation's own, with no measured line to set their scale. In the supercell, the DFT code's search for a lower state of the electrons was off. Satellites, vibrations and surfaces are left out.", "The remaining notes are on the crystal's structure and ground state.", "The gap in r²SCAN is typically 20 to 30% too narrow, by our tests."], "caution": "The crystal's structure or ground state is in some doubt; see the notes after the results.", "values": {"binding_energy_from_the_valence_band_top_eV": 527.31, "binding_energy_from_the_valence_band_top_by_site_eV": {"O1": 525.57, "O2": 527.74}, "counted_from": "the valence band's top"}, "structure": {"origin_choice": 2, "cell": {"a": 6.956, "c": 10.788}, "sites": [["Sr", "4c", 0.25, 0.25, 0.0088], ["Sr", "8f", 0.0614, 0.9386, 0.25], ["Si", "4b", 0.75, 0.25, 0], ["O", "4c", 0.25, 0.25, 0.2798], ["O", "16g", 0.0911, 0.6521, 0.4079]], "relaxed_in": "r²SCAN", "starting_structure": "a measured one from the Crystallography Open Database"}, "ground_state": {"method": "r²SCAN", "program": "dft", "energy_above_hull_meV_per_atom": 6, "magnetic_order": "none"}, "notes_on_the_results": {"notes": ["The same calculation in plain r²SCAN gives a mean of 528.78 eV. Part of that difference is the core's own, and alike in all of the element's crystals.", "The remaining notes are on the crystal's structure and ground state.", "Learned potentials relaxed some other structures of this formula and put them higher, and DFT didn't calculate them, so one may still be lower."]}, "run_times": {"this_property": ["HSE06 single point (36 atoms, 8 k-points): 35 s on 16 vCPUs (AMD EPYC).", "r²SCAN DFPT permittivity and Born charges with their ground state (36 atoms, 36 k-points): 4.0 min on 16 vCPUs (Intel Xeon).", "pydefect, image-charge correction: 2 s on 4 vCPUs (Intel Xeon).", "HSE06 ΔSCF core-level binding energy from a ground state and a spin-polarised core-hole run, 2 runs (72 atoms, 4 k-points): 8.3 to 9.8 min each on 32 vCPUs (AMD EPYC).", "r²SCAN single point (36 atoms, 8 k-points): 10 s on 4 vCPUs (AMD EPYC).", "r²SCAN ΔSCF core-level binding energy from a ground state and a spin-polarised core-hole run, 2 runs (72 atoms, 4 k-points): 23 to 34 s each on 16 vCPUs (AMD EPYC).", "Together these used 11 vCPU-hours."]}}